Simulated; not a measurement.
{"formula": "ZrTe2", "space_group": "C2/m", "property": "electric field gradients and quadrupole couplings", "method": {"name": "r²SCAN+rVV10", "program": "dft", "known_error": "In our tests on 74 crystals, 83 quadrupole couplings of various elements lay typically 10% from the measured ones, and within 25% four times in five, though small ones can be far off."}, "notes": ["The gradients are for atoms at rest. Vzz is the tensor's principal value of largest size. A coupling is the size of eQVzz/h, for the isotope's tabulated quadrupole moment Q (Stone, IAEA, INDC(NDS)-0833, 2021). A site's number counts its element's sites in the structure's order.", "Spin–orbit coupling is left out, which can move the gradients at and beside Te. In our tests it moved some heavy elements' by next to nothing, and Bi's in Bi₂Se₃ by over half."], "caution": "Some of these results are doubtful; see the notes after them.", "structure": {"cell": {"a": 11.3, "b": 3.903, "c": 8.472, "beta": 121.06}, "sites": [["Zr", "4i", 0.1516, 0, 0.1965], ["Te", "4i", 0.1547, 0, 0.5517], ["Te", "4i", 0.4099, 0, 0.1095]], "relaxed_in": "r²SCAN+rVV10", "starting_structure": "a calculated one from the Alexandria database"}, "values": {"sites": {"Zr": {"Vzz_1e21_V_per_m2": 7.85, "asymmetry": 0.6, "Vzz_axis": "at 75° to its shortest bond (to Te)", "isotope": "91Zr", "quadrupole_coupling_size_MHz": 33.4, "highest_NQR_line_MHz": 9.44}, "Te1": {"Vzz_1e21_V_per_m2": 18.3, "asymmetry": 0.24}, "Te2": {"Vzz_1e21_V_per_m2": -7.95, "asymmetry": 0.74}}}, "ground_state": {"method": "r²SCAN+rVV10", "program": "dft", "energy_above_hull_meV_per_atom": 75, "magnetic_order": "none"}, "notes_on_the_results": {"notes": ["At Te1 and Te2, a coarser mesh of k-points may change the gradient by up to a quarter, or by 0.04 × 10²¹ V/m² where it is small.", "The remaining notes are on the crystal's structure and ground state.", "The crystal lies 75 meV per atom above another structure of this formula, one from the Materials Project in space group P-3m1."]}, "run_times": {"this_property": ["r²SCAN+rVV10 single point with electric field gradients, 2 runs (6 atoms): 14 s (1,200 k-points) and 23 s (2,400 k-points) on 16 vCPUs (AMD EPYC)."]}}